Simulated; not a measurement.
{"formula": "FrAm2Cl8", "space_group": "C2/m", "property": "band gap", "method": {"name": "HSE06, without phonons or spin–orbit coupling", "program": "dft"}, "notes": ["HSE06 exaggerates a metal's splitting of the spins, and can make a half-metal of one that really has no such gap, or no moments.", "The calculation keeps the crystal's symmetry, so it could miss a gap that needs orbitals or charges to order, or atoms to pair.", "The remaining notes are on the crystal's structure and ground state.", "Nearly all the compounds of Am and Fr from which the hull is built are copies of like elements' compounds, so a missing competing phase is likelier than usual.", "A partly filled 5f shell has several states in r²SCAN, and a calculation can end in one that is up to 0.1 eV per atom above the lowest, with another gap and another ranking of the magnetic orders. In our tests against measurement, r²SCAN bound trivalent americium too weakly, by about 0.8 eV for each Am atom, and tetravalent by 0.4. So it can make americium divalent where it really isn't.", "The ground state's moments on americium are the spins alone, without the orbital moments that spin–orbit coupling brings. In trivalent americium, the usual kind, the orbital moment cancels the spin, so americium may really have no moment.", "r²SCAN+rVV10 can give a metal moments that are too large, or that the real one lacks, and can choose the wrong order."], "caution": "Some of these results are doubtful; see the notes after them.", "structure": {"cell": {"a": 8.492, "b": 13.056, "c": 5.4, "beta": 98.71}, "sites": [["Fr", "2a", 0, 0, 0], ["Am", "4h", 0, 0.3234, 0.5], ["Cl", "4g", 0, 0.2689, 0], ["Cl", "4i", 0.4106, 0, 0.2259], ["Cl", "8j", 0.1909, 0.1401, 0.565]], "relaxed_in": "r²SCAN+rVV10", "starting_structure": "a guess, made by putting other elements into another crystal's structure, with its cell estimated from like compounds, by learned potentials and a fit to DFT's volumes"}, "values": {"band_gap_eV": 0.0, "gap_of_one_spin_eV": 5.72}, "ground_state": {"method": "r²SCAN+rVV10", "program": "dft", "energy_above_hull_meV_per_atom": 20, "band_gap_eV": 0.0, "band_gap_with_spin_orbit_eV": 0.0, "magnetic_order": "ferromagnetic"}, "notes_on_the_results": {"notes": ["The bands touch, cross or nearly do, so any gap is under 0.05 eV.", "The band edges aren't followed once the gap has closed, so how far the bands overlap or have crossed is unknown.", "It is a half-metal in HSE06: the minority spin has a gap of 5.72 eV, with the Fermi level about 0.4 eV above the gap's lower edge.", "In r²SCAN+rVV10 it is a half-metal too.", "The remaining notes are on the crystal's structure and ground state.", "One compound that might be among its lowest competing phases, Fr₃Am₅Cl₁₈ (structure by analogy, space group P-6, with 26 atoms in its primitive cell), went uncalculated, so the energy above the hull may be too low.", "The ground state's Fermi level lies about 0.2 eV below a gap of about 0.3 eV, with 1 hole between them for every 11 atoms. r²SCAN puts the filled 5f levels of americium too high and the empty ones too low, which can close a gap, and then makes its magnetic order unreliable. Such salts are usually insulators, so the real crystal may well have a gap.", "Spin–orbit coupling takes the ground state's density of states at the Fermi level from 0.64 to 0.85 per eV per atom. So large a change may come from a sharp peak, and is then unreliable."], "on_the_method": {"known_error": "In our tests HSE06 and r²SCAN disagreed on which magnets are half-metals, as on Co₂MnSi and Co₂FeSi, and we have no test of one spin's gap against measurement."}}, "run_times": {"this_property": ["HSE06 single point with band energies, 2 runs (11 atoms, 60 k-points, bands at 10 k-points, spin-polarised): 11 to 16 min each on 32 vCPUs (Intel Xeon).", "PBEsol+U single point, 3 runs (11 atoms, 12 k-points, spin-polarised): 15 to 35 s each on 4 vCPUs (Intel Xeon), summing to 67 s.", "PBEsol+U search for the lowest filling of the orbitals (11 atoms, 12 k-points, spin-polarised, light settings): 2.2 min on 4 vCPUs (Intel Xeon).", "Together these used 14 vCPU-hours."]}}